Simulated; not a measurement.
{"formula": "AmBr2", "space_group": "Pnma", "property": "Bader charges", "method": {"name": "r²SCAN+rVV10, with Bader's analysis of the density", "program": "our DFT code", "known_error": "In our tests on over 100 crystals, our DFT code's and VASP's mean charges of an element differed by 0.01 e in the median, and by about 0.3 e at most, in perchlorates, where our DFT code's match a calculation with all the electrons."}, "notes": ["A Bader charge is not an oxidation state: in a salt it's usually smaller, and in an alloy it also counts how the atoms share the space.", "Our own script averages the atoms' charges, and gives any maximum of the density on a bond between two like atoms of a non-metal or metalloid to those atoms.", "The values leave out spin–orbit coupling.", "The remaining notes are on the crystal's structure and ground state.", "Nearly all the compounds of Am from which the hull is built are copies of like elements' compounds, so a missing competing phase is likelier than usual.", "In our tests against measurement, r²SCAN bound trivalent americium too weakly, by about 0.8 eV for each Am atom, and tetravalent by 0.4. So it can make americium divalent where it really isn't.", "r²SCAN puts the filled 5f levels of americium too high and the empty ones too low, so the real gap may be much wider than r²SCAN's, as it was by 1.5 to 2 eV in our tests of three dioxides.", "With spin–orbit coupling a gap in r²SCAN+rVV10 is usually too narrow, so it needn't be nearer the real one than the gap without.", "r²SCAN+rVV10 can choose the wrong magnetic order, or give one to a crystal that really has none."], "structure": {"cell": {"a": 11.178, "b": 4.524, "c": 7.687}, "sites": [["Am", "4c", 0.1739, 0.25, 0.1329], ["Br", "4c", 0.3822, 0.25, 0.8811], ["Br", "4c", 0.3933, 0.25, 0.3755]], "relaxed_in": "r²SCAN+rVV10", "starting_structure": "a guess, made by putting other elements into another crystal's structure, with its cell estimated from like compounds, by learned potentials and a fit to DFT's volumes"}, "values": {"mean_charges_e": {"Am": 1.48, "Br": -0.74}, "mean_basin_volumes_Å3": {"Am": 24.2, "Br": 36.3}}, "ground_state": {"method": "r²SCAN+rVV10", "program": "our DFT code", "energy_above_hull_meV_per_atom": 15, "magnetic_order": "ferromagnetic"}, "notes_on_the_results": {"notes": ["The remaining notes are on the crystal's structure and ground state.", "The crystal lies 15 meV per atom above another structure of this formula, one built by analogy with a form of EuBr₂, in space group P4/n."]}, "run_times": {"this_property": ["Our DFT code, r²SCAN+rVV10 single point with Bader charges (12 atoms, 96 k-points, spin-polarised): 78 s on 16 vCPUs (Intel Xeon)."]}}